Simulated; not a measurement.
{"formula": "Al6Ge5", "space_group": "R-3c", "property": "band gap under pressure", "method": {"name": "r²SCAN, from cells of slightly less and more volume with the shape and atoms relaxed, at 0 K", "program": "dft", "known_error": "In our tests of r²SCAN on nine mostly stiff crystals without moments, the gap's dE/d ln V was on average 1.0 eV from the measured one and its dE/dP 7 meV per GPa, though a soft crystal's error per GPa can be many times that."}, "caution": "Some of these results are doubtful; see the notes after them.", "values": {"gap_slope_with_pressure_meV_per_GPa": 11.6, "gap_slope_with_log_volume_eV": -0.85, "least_direct_gap_slope_with_log_volume_eV": -2.45, "hydrostatic_bulk_modulus_GPa": 73.9}, "structure": {"cell": {"a": 11.455, "c": 11.666}, "sites": [["Al", "36f", 0.0763, 0.2389, 0.4091], ["Ge", "12c", 0, 0, 0.1436], ["Ge", "18e", 0.35, 0, 0.25]], "relaxed_in": "r²SCAN", "starting_structure": "a calculated one from the Materials Project"}, "ground_state": {"method": "r²SCAN", "program": "dft", "energy_above_hull_meV_per_atom": 47, "band_gap_eV": 0.68, "magnetic_order": "none"}, "notes_on_the_results": {"notes": ["With 2% less and more volume (steps of 0.02 in ln V), and the shape and atoms relaxed, the pressure changes by +1.54 and −1.41 GPa, which is a bulk modulus of 73.9 GPa. Each 1% of volume changes a by 0.35% and c by 0.29%.", "The r²SCAN gap changes by +17 meV when squeezed and by −18 meV when stretched, so dE/d ln V is −0.85 eV and dE/dP is 11.6 meV per GPa.", "The least direct gap changes by +48 meV when squeezed and by −50 meV when stretched, so its dE/d ln V is −2.45 eV and its dE/dP is 33.2 meV per GPa.", "A slope of under 1 eV in the volume is within the method's error, so even its sign is unsure.", "The remaining notes are on the crystal's structure and ground state.", "At its size, the gap in r²SCAN is typically 20 to 40% too narrow, by our tests, and can be under half the real one."]}, "run_times": {"this_property": ["r²SCAN relaxation in a fixed cell, 5 runs (22 atoms, 100 k-points): from 13 s (2 steps) to 43 s (4 steps) on 16 vCPUs, summing to 2.1 min.", "r²SCAN single point with band energies, 3 runs (22 atoms, 54 k-points, bands at 27 k-points): 7 to 13 s each on 16 vCPUs (AMD EPYC), summing to 31 s.", "Together these used 42 vCPU-minutes."]}}